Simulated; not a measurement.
{"formula": "SrPt3Al5", "space_group": "Cmcm", "property": "electric field gradients and quadrupole couplings", "method": {"name": "r²SCAN", "program": "dft", "known_error": "These runs use's own PAW data, which differ from the ground state's."}, "notes": ["The gradients are for atoms at rest. Vzz is the tensor's principal value of largest size. A coupling is the size of eQVzz/h, for the isotope's tabulated quadrupole moment Q (Stone, IAEA, INDC(NDS)-0833, 2021). A site's number counts its element's sites in the structure's order.", "Spin–orbit coupling is left out, which can move the gradients at and beside Pt. In our tests it moved some heavy elements' by next to nothing, and Bi's in Bi₂Se₃ by over half."], "caution": "Some of these results are doubtful; see the notes after them.", "values": {"sites": {"Sr": {"Vzz_1e21_V_per_m2": 1.55, "asymmetry": 0.35, "isotope": "87Sr", "quadrupole_coupling_size_MHz": 11.4, "highest_NQR_line_MHz": 1.88}, "Pt1": {"Vzz_1e21_V_per_m2": 17.3, "asymmetry": 0.09, "Vzz_axis": "along b"}, "Pt2": {"Vzz_1e21_V_per_m2": -9.22, "asymmetry": 0.39, "Vzz_axis": "at 13° to its shortest bond (to Al)"}, "Al1": {"Vzz_1e21_V_per_m2": 5.36, "asymmetry": 0.31, "isotope": "27Al", "quadrupole_coupling_size_MHz": 19.0, "highest_NQR_line_MHz": 5.59}, "Al2": {"Vzz_1e21_V_per_m2": -2.64, "asymmetry": 0.29, "isotope": "27Al", "quadrupole_coupling_size_MHz": 9.37, "highest_NQR_line_MHz": 2.77}, "Al3": {"Vzz_1e21_V_per_m2": -1.96, "asymmetry": 0.56, "isotope": "27Al", "quadrupole_coupling_size_MHz": 6.94, "highest_NQR_line_MHz": 1.97}}}, "structure": {"cell": {"a": 4.117, "b": 12.863, "c": 12.734}, "sites": [["Sr", "4c", 0, 0.1616, 0.25], ["Pt", "4c", 0, 0.8822, 0.25], ["Pt", "8f", 0, 0.3893, 0.5386], ["Al", "4a", 0, 0, 0], ["Al", "8f", 0, 0.2003, 0.563], ["Al", "8f", 0, 0.4424, 0.1488]], "relaxed_in": "r²SCAN", "starting_structure": "a calculated one from the Alexandria database"}, "ground_state": {"method": "r²SCAN", "program": "dft", "energy_above_hull_meV_per_atom": 36, "magnetic_order": "none"}, "notes_on_the_results": {"notes": ["At Pt1, a coarser mesh of k-points changes the gradient by 7%.", "At Pt2, a coarser mesh of k-points changes the gradient by 7%.", "By Löwdin's projections in the DFT code, Pt1's d orbitals hold 9.10 electrons, and dxy + dx²−y² − (dxz + dyz)/2 − dz² is −0.14, with z along the axis of Vzz; Pt2's d orbitals hold 9.05 electrons, and dxy + dx²−y² − (dxz + dyz)/2 − dz² is +0.07, with z along the axis of Vzz. These counts move charge from anions to cations, so they compare only between sites with like neighbours, and to about 0.03 electron. A positive imbalance makes Vzz more positive, but uneven p orbitals, which aren't counted, often outweigh it.", "The gradient at Pt1 and Pt2 is what is left of large parts that cancel.", "At Sr, Al1, Al2 and Al3, a coarser mesh of k-points may change the gradient by up to a quarter, or by 0.04 × 10²¹ V/m² where it is small.", "We haven't compared a gradient at Pt1 and Pt2 with measurement, so the known error doesn't cover it.", "The remaining notes are on the crystal's structure and ground state.", "The crystal lies 36 meV per atom above another structure of this formula, one built by analogy with a form of CePt₃Al₅, in space group Pnma."]}, "run_times": {"this_property": ["r²SCAN single point with electric field gradients (18 atoms, 576 k-points): 2.6 min on 4 vCPUs (Intel Xeon).", "r²SCAN single point with electric field gradients on a coarser k-mesh as a check (18 atoms, 288 k-points): 50 s on 4 vCPUs (Intel Xeon).", "r²SCAN single point (18 atoms, 288 k-points): 19 s on 16 vCPUs (AMD EPYC).", "Together these used 19 vCPU-minutes."]}}